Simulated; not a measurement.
{"formula": "Mg3Rh13", "space_group": "Amm2", "property": "plasma frequency and Fermi velocity", "method": {"name": "r²SCAN", "program": "The DFT code and BoltzTraP2 26.3.1", "known_error": "In our tests on 28 metals, its plasma frequencies missed the measured ones by 13% in the median and were mostly too high, most of all in the magnets Fe and FeSn, at 1.7 and 2.6 times the measured."}, "notes": ["BoltzTraP2 interpolated the bands from 2743 irreducible k-points. The sums over the Fermi surface are at 300 K, without spin–orbit coupling. The plasma frequency is Drude's, unscreened. All electrons are taken to have one mean free path λ, which isn't calculated. Correlations that make electrons heavier are left out.", "These are the figures of the magnetic order that is given, and can change much with that order."], "caution": "The crystal's structure or ground state is in some doubt; see the notes after the results.", "values": {"plasma_frequency_eV": 2.94, "rms_fermi_velocity_1e5_m_per_s": 2.06, "resistivity_times_mean_free_path_1e-16_ohm_m2": 13.4, "lowest_plasma_frequency_eV": 2.37, "highest_plasma_frequency_eV": 3.73, "resistivity_times_mean_free_path_along_best_axis_1e-16_ohm_m2": 8.81, "resistivity_times_mean_free_path_along_worst_axis_1e-16_ohm_m2": 18.3, "spin_polarisation_of_current_percent": 12}, "structure": {"cell": {"a": 5.465, "b": 8.747, "c": 9.484}, "sites": [["Mg", "2a", 0, 0, 0], ["Mg", "4c", 0.2541, 0, 0.2668], ["Rh", "2a", 0, 0, 0.5156], ["Rh", "2b", 0.5, 0, 0.0105], ["Rh", "2b", 0.5, 0, 0.509], ["Rh", "4c", 0.2539, 0, 0.7587], ["Rh", "4d", 0, 0.2493, 0.3457], ["Rh", "4e", 0.5, 0.2434, 0.8487], ["Rh", "8f", 0.2521, 0.247, 0.5946]], "relaxed_in": "r²SCAN", "starting_structure": "a calculated one from the Alexandria database"}, "ground_state": {"method": "r²SCAN", "program": "dft", "energy_above_hull_meV_per_atom": 74, "magnetic_order": "ferromagnetic", "kind_of_order_is_decided_in_this_method": false}, "notes_on_the_results": {"notes": ["The plasma frequency is 3.73 eV along a, 2.52 along c and 2.37 along b, with a root mean square of 2.94.", "The resistivity times λ is 8.81 × 10⁻¹⁶ Ω m² along a, 17.9 along b and 18.3 along c, with a harmonic mean of 13.4.", "The mean plasma frequency is 2.20 eV for the majority spin and 1.95 eV for the minority spin, which add in squares. In these sums the two spins have 0.53 and 0.57 states per eV and atom, with root-mean-square velocities of 2.21 and 1.91 × 10⁵ m/s. With one relaxation time, the current's spin polarisation is 12%, in favour of the majority spin.", "The remaining notes are on the crystal's structure and ground state.", "The magnetic order is undecided, since the lowest states are too close to rank with confidence. DFT often gives a metal weak moments that the real one lacks, so this one's may not be real.", "The ground state leaves out spin–orbit coupling, which is strong on Rh, and can change or remove the moments, and with them the order and any gap."]}, "run_times": {"this_property": ["r²SCAN single point with band energies, 25 runs (16 atoms, 448 k-points, spin-polarised): from 44 s to 4.2 min (both of those: bands at 160 k-points) on 16 vCPUs, summing to 59 min.", "BoltzTraP2, band interpolation and Boltzmann transport, 5 runs (16 atoms): from 7 s (32 bands, 155 irreducible k-points) to 50 s (33 bands, 2,743 irreducible k-points) on 4 vCPUs, summing to 98 s.", "Together these used 16 vCPU-hours."]}}